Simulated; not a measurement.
{"formula": "K4B10O15(OH)4", "space_group": "C2/c", "property": "point defect", "of": {"defect": "Pm on K's site", "site": ["K", "8f", 0.2162, 0.3907, 0.347]}, "method": {"name": "r²SCAN supercell at one k-point, searched from several starting structures in PBEsol, relaxed in VASP, given its energies by single points in our DFT code, corrected for its size, and set against HSE06's band edges, with the 4f electrons of Pm held in the core, as many as Pm³⁺ has", "program": "VASP 6.6.1 for the supercells' structures, with our DFT code for their energies, our DFT code for the band edges and the permittivity, and pydefect 0.10.1 for the correction", "known_error": "This sort of defect wasn't checked systematically, but donors' levels deeper than 0.1 eV were 0.4 eV from measured ones on average, and anion vacancies' 0.6 eV; any level at which the 4f shell of Pm gains or loses an electron is missing, and so is any charge that needs one; formation energies were 0.5 eV off for Schottky and Frenkel pairs, nearly all in halides, and a like calculation of neutral oxygen vacancies was 0.8 eV off. All those tests but the oxygen vacancies' had VASP's energies for the supercells, and not our DFT code's. The cells weren't relaxed again in our DFT code, which would usually change the energies only slightly. A capture's relaxation and emission peak are more sensitive to that."}, "notes": ["The 4f electrons of Pm are held in the core, so any band edge, level or trapping that they would bring is left out.", "The remaining notes are on the crystal's structure and ground state.", "The gap in r²SCAN is typically 20 to 30% too narrow, by our tests."], "values": {"host_band_gap_eV": 7.01, "stable_charges": [2, 1, 0, -1, -2], "transition_levels": [{"charges": "+2/+1", "above_valence_band_eV": 4.03, "below_conduction_band_eV": 2.98}, {"charges": "+1/0", "above_valence_band_eV": 5.12, "below_conduction_band_eV": 1.9}, {"charges": "0/-1", "above_valence_band_eV": 5.71, "below_conduction_band_eV": 1.3}, {"charges": "-1/-2", "above_valence_band_eV": 6.29, "below_conduction_band_eV": 0.72}], "formation_energy_with_fermi_level_at_valence_band_top_eV": {"+2": -3.11, "+1": 0.92, "0": 6.04, "-1": 11.75, "-2": 18.05}, "formation_energy_with_fermi_level_in_mid_gap_eV": 3.9, "growth_for_these_energies": {"favours_the_defect": "most", "chemical_potentials_from_elements_at_0_K_eV": {"Pm": -6.98, "K": -2.52}, "in_equilibrium_with": ["H₂ gas at 1000 K and 1 bar", "solid K₂B₄O₇ from the Materials Project", "solid K₅B₁₉O₃₁ from the Materials Project", "solid Pm₂B₄O₉ (structure by analogy)"]}, "unpaired_electrons_outside_4f_shells": {"+2": 0, "+1": 1, "0": 0, "-1": 1, "-2": 0}, "capture_of_a_carrier": {"charge_before": 1, "captures": "hole", "zero_phonon_line_eV": 4.03, "relaxation_energy_eV": null, "mean_phonon_energy_meV": null, "huang_rhys_factor": null, "classical_barrier_to_nonradiative_capture_eV": null, "emission_peak_if_radiative_eV": null, "emission_width_at_300_K_eV": null}}, "structure": {"cell": {"a": 18.021, "b": 6.852, "c": 13.239, "beta": 95.19}, "sites": [["K", "8f", 0.0611, 0.1333, 0.4326], ["K", "8f", 0.2162, 0.3907, 0.347], ["H", "8f", 0.0625, 0.3428, 0.2239], ["H", "8f", 0.1684, 0.0912, 0.8451], ["B", "8f", 0.036, 0.34, 0.83], ["B", "8f", 0.0828, 0.1569, 0.6879], ["B", "8f", 0.109, 0.3909, 0.9977], ["B", "8f", 0.1303, 0.1645, 0.1453], ["B", "8f", 0.2259, 0.4038, 0.0993], ["O", "4e", 0, 0.5392, 0.25], ["O", "8f", 0.019, 0.2063, 0.6299], ["O", "8f", 0.0731, 0.4598, 0.9104], ["O", "8f", 0.0887, 0.2327, 0.0495], ["O", "8f", 0.0939, 0.2267, 0.233], ["O", "8f", 0.0957, 0.2191, 0.7866], ["O", "8f", 0.136, 0.0474, 0.6455], ["O", "8f", 0.1739, 0.4949, 0.0317], ["O", "8f", 0.2049, 0.0123, 0.8883], ["O", "8f", 0.2089, 0.2414, 0.1503]], "relaxed_in": "r²SCAN", "starting_structure": "a measured one from the Crystallography Open Database"}, "ground_state": {"method": "r²SCAN", "program": "our DFT code", "energy_above_hull_meV_per_atom": 0, "magnetic_order": "none"}, "notes_on_the_results": {"notes": ["Charges from +2 to −2 were calculated, in a supercell of 148 atoms whose images lie 9.6 Å apart. There, at one mean-value k-point, away from Γ, VASP relaxed 22 defect structures with PBEsol, and then, with r²SCAN, the best at each charge that the defect held. A relaxation stops, often at its first step in the second functional, once it is predicted to gain under 4 meV more in the first or 8 meV in the second, and that gain is counted. One that runs out of steps may have up to 50 meV left. The size correction (after Kumagai and Oba) uses a static permittivity of 4.8 to 5.6 by axis. Of two sites it is on the one that is lowest at a charge of +2, by 0.02 eV in PBEsol. Its other charges were started only there, and on another site its levels may differ.", "Aligned by the mean electrostatic potential, HSE06's valence-band top lies 0.85 eV below r²SCAN's, and its conduction-band bottom 0.30 eV above r²SCAN's, whose gap is 5.85 eV with the supercell's settings. Unless it is said below, a deep level stays put while those edges move, so its depth changes by that edge's shift.", "The formation energies and levels are from single points in our DFT code with r²SCAN, at the same k-point, on the structures that VASP relaxed: the perfect cell's and the defect's at charges of +2, +1, 0, −1 and −2. The elements' energies are our DFT code's too, as the chemical potentials are. The structures, the spins, the orbitals that decide which states count and the relaxation that follows a capture are VASP's. So are r²SCAN's own gap and band edges above, and the energy by which the perfect crystal traps a carrier, which therefore compares only roughly with the energies here. Our DFT code holds the 4f electrons of Pm in the core too, with an f projector that was set by agreement with VASP.", "At a charge of +2, it has 7 O at 2.35 to 2.68 Å, 1 H at 2.95 Å and 1 B at 3.05 Å, where K had 7 O at 2.69 to 2.96 Å, 1 H at 3.10 Å and 1 B at 3.26 Å, and lies 0.3 Å off the site, and one H atom has moved 1.0 Å towards the defect's site. At a charge of +1, with one unpaired electron and 60% of the atoms' spin on one Pm, it has 7 O at 2.39 to 2.79 Å, 2 B at 2.85 to 3.17 Å and 1 H at 2.93 Å, where K had 7 O at 2.69 to 2.96 Å, 1 H at 3.10 Å and 1 B at 3.26 Å, and lies 0.5 Å off the site, and one H atom has moved 1.0 Å towards the defect's site. At a charge of 0, it has 8 O at 2.34 to 2.79 Å, 2 B at 2.68 to 2.86 Å and 1 H at 2.99 Å, where K had 7 O at 2.69 to 2.96 Å, 1 H at 3.10 Å and 1 B at 3.26 Å (of which 1 O is now 3.10 Å away), and lies 0.7 Å off the site, and one O atom has moved 2.2 Å off its site. At a charge of −1, with one unpaired electron and 73% of the atoms' spin on one Pm and one B, it has 7 O at 2.35 to 2.72 Å, 2 B at 2.85 to 3.24 Å and 1 H at 2.96 Å, where K had 7 O at 2.69 to 2.96 Å, 1 H at 3.10 Å and 1 B at 3.26 Å (of which 1 O is now 3.18 Å away), and lies 0.7 Å off the site, and one O atom has moved 1.9 Å off its site. At a charge of −2, it has 7 O at 2.46 to 2.81 Å, 2 B at 2.55 to 3.34 Å and 1 H at 2.93 Å, where K had 7 O at 2.69 to 2.96 Å, 1 H at 3.10 Å and 1 B at 3.26 Å (of which 1 O is now 3.33 Å away), and lies 0.7 Å off the site, and one O atom has moved 1.9 Å off its site.", "At a charge of +1 the defect can capture a hole from the valence-band top, which frees 4.03 eV. The energy that the atoms then give to phonons is too sensitive to the small forces that were left on the initial structure, so it isn't given, and nor is what follows from it. Any error in HSE06's gap passes into these energies. Transitions within Pm's own d or f shells weren't calculated. The hole is taken from its band's edge, though by this method it first traps itself in this crystal, by 1.44 eV, which would lower the zero-phonon line by as much.", "H₂ and O₂ are taken as no richer than at 1000 K and 1 bar, and all else is at 0 K. With the Fermi level less than 1.55 eV above the valence-band top its energy is below zero, so it would form until it had pushed the Fermi level back.", "By this method, the last electron at a charge of −2 is bound hardly more deeply, if at all, than one that traps itself in the perfect crystal, which gains perhaps 1.06 eV with its self-interaction avoided. So it may belong or pass to the host, and that charge may not be stable. Only the nearest neighbours are listed, so longer bonds may be left out. HSE06 often makes so wide a gap too narrow, by a few tenths of an eV or, in the widest, by over 2 eV, so levels may lie further from one edge or both than is given, and one just inside the true gap may be missed. The edges' error also passes into the formation energies of charged states, and of those with a shallow or localised carrier."]}, "run_times": {"this_property": ["Our DFT code, r²SCAN single point (74 atoms, 15 k-points): 25 s on 16 vCPUs (Intel Xeon).", "Our DFT code, HSE06 single point with band energies (74 atoms, 9 k-points, bands at 1 k-point): 3.9 min on 32 vCPUs (Intel Xeon).", "Our DFT code, r²SCAN single point with band energies (74 atoms, 30 k-points, bands at 4 k-points): 21 s on 16 vCPUs (Intel Xeon).", "Our DFT code, r²SCAN DFPT Γ-point phonons, permittivity and Born charges with their ground state (74 atoms, 15 k-points, further k-points of its own for the field's response): 6.8 min on 16 vCPUs (Intel Xeon).", "pydefect, finite-size charge corrections, 24 runs: 1 to 4 s each on 4 vCPUs, summing to 47 s.", "Our DFT code, r²SCAN single point, 5 runs (148 atoms, 1 k-point): from 31 s to 63 s (spin-polarised, charged cell) on 16 vCPUs (Intel Xeon), summing to 3.8 min.", "Our DFT code, r²SCAN single point (148 atoms, 1 k-point): 51 s on 4 vCPUs (Intel Xeon).", "Its runs, timed or not, include those on the perfect crystal, and any on an element, but not those behind its hull of competing phases."]}}